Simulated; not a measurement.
{"title": "CH₃* → CH₃(g), at a surface As atom on GaAs(001)-β2(2×4)", "sort": "desorption of a radical", "process": "epitaxy on GaAs from the vapour, or its doping, pretreatment or contamination", "equation": "CH₃* → CH₃(g)", "surface": "GaAs(001)-β2(2×4): two As dimers on top and one in a trench. It is clean but for the reacting site. The site is the two atoms of one dimer (As and As), of which the first bears CH₃ and the second nothing. The step takes place at the first of those two atoms. That dimer is a top one. In the equation, * marks a group on the surface.", "series": [{"series": "desorption of a radical, as the face changes (reaction: CH₃* → CH₃(g); crystal: GaAs; cover of the other sites: none; other atom's group: nothing)", "what_changes": "the face", "here": "(001)-β2(2×4), at a surface As atom"}, {"series": "desorption of a radical, as the reaction changes (crystal: GaAs; face: (001)-β2(2×4); cover of the other sites: none; other atom's group: nothing; at a surface As atom)", "what_changes": "the reaction", "here": "CH₃* → CH₃(g)"}, {"series": "desorption of a radical, as the crystal changes (reaction: CH₃* → CH₃(g); face: (001)-β2(2×4); cover of the other sites: none; other atom's group: nothing; at a surface As atom)", "what_changes": "the crystal", "here": "GaAs"}, {"series": "desorption of a radical, as the site changes (reaction: CH₃* → CH₃(g); crystal: GaAs; face: (001)-β2(2×4); cover of the other sites: none; other atom's group: nothing)", "what_changes": "the site", "here": "at a surface As atom"}], "method": {"slab": "The slab has 7 atomic layers, and was built at the bulk's r²SCAN+rVV10 lattice constants. Its lowest two layers are held, as is the underside's ending of H on three dangling bonds in four. The top's reconstruction and cover were chosen, and weren't tested against others. For this record DFT relaxed all but the 56 held atoms of the slab's 128 (Ga₄₄As₅₆CH₂₇), in a periodic cell of 15.97 by 15.97 Å at 90° (2.55 nm²) that is 25 Å high.", "dft": "Plane-wave PAW DFT in our DFT code, with a cutoff of 510 eV (around which the plane waves fade out), the single k-point (0.25, 0.25), Gaussian smearing of 0.02 eV and a dipole correction. Each gas is one molecule in a box, at the same cutoff. Structures were converged on r²SCAN+rVV10's own forces, to 0.03 eV/Å unless a doubt says otherwise, by our optimiser, in which a learned potential only chooses the next point. Each energy is then a single point with a search for lower electronic states, magnetic ones included. The values in HSE06-D3(BJ), rev-vdW-DF2, RPBE and ωB97M-V are such single points on r²SCAN+rVV10's structures, and not those methods' own minima or saddles. RPBE has no dispersion term, so can put a state that dispersion binds, as it does a large adsorbed molecule, far too high.", "search": "Where a state's sites or forms were searched, that was done with the potential PET-MAD (PET-MAD-S 1.6, learned from r²SCAN without spin), with D3(BJ) added. DFT relaxed the lowest few, and its lowest is given, passing over any that were seen to have split or swapped atoms. A lower form may exist.", "warnings": "The optimiser's points go through the program's interface for dynamics, which can warn of a trajectory's energy whenever the search jumps to an unrelated structure. A real change of electronic state at a given structure shows against its single point, and is then listed as a doubt."}, "known_errors": ["Too few measurements were found to check this sort of step. Against the measured barrier to methyl's desorption from GaAs(001), whose face and coverage needn't be ours, r²SCAN+rVV10 was 0.37 eV too low (19% of its size). On the same structures the error was 0.26 eV (13%) in HSE06-D3(BJ), 0.36 eV (18%) in rev-vdW-DF2, 0.74 eV (38%) in RPBE.", "On our structures, mostly of non-metals, VASP's single points repeated 133 of r²SCAN+rVV10's barriers to 0.008 eV on average (1% of their mean size), and 159 reaction energies to 0.012 eV (1%). A finer k-mesh moved such values by under 0.01 eV on average (under 1%), and by 0.17 eV at most.", "Energies are electronic ones, extrapolated to no smearing, with no zero-point, thermal or entropy terms and no spin–orbit coupling. They hold for this slab and coverage, and the slab's size wasn't varied for this case."], "values": [{"quantity": "desorption energy", "definition": "The energy that it takes to break the As–C bond and carry the radical to the gas, with the surface relaxed before and after. No path between the two was calculated.", "eV": {"r²SCAN+rVV10": 1.42, "HSE06-D3(BJ)": 1.55, "rev-vdW-DF2": 1.5, "RPBE": 1.13}, "agreement": "The slab's 3 methods with dispersion agree on the sign, and span 0.13 eV, or 9% of r²SCAN+rVV10's value. RPBE, without dispersion, has the same sign as r²SCAN+rVV10."}], "states": {"about": "All of these are r²SCAN+rVV10's, unless a key names another method. An atom's number is its place in the cell, and a bonded neighbour is any atom within about 1.3 times the sum of the covalent radii, which at a saddle can be a mere contact. Bader's charges are left out where their basins were doubtful, and on a slab with covalent bonds between like atoms, where their signs can mislead. Löwdin's are on another scale, and are too positive by the electrons that their orbitals miss, as their mean shows. Atoms' moments are Hirshfeld's. A slab's gap and edges are those of the whole thin slab at its k-points, surface states and underside included, so they aren't the material's own. Those points omit Γ, so they can overstate even the slab's gap, and serve only to compare states. Where a molecule has no bound empty level, its LUMO is a state of its box. The dipole is the whole cell's, and is positive where its positive end is on top.", "each": [{"state": "the surface before", "formula": "Ga₄₄As₅₆CH₂₇", "forms_relaxed_by_dft": 2, "bonded_neighbours_Å": {"As4": "C125 1.96, As6 2.48, Ga13 2.51, Ga14 2.52", "C125": "H127 1.09, H128 1.09, H126 1.09, As4 1.96"}, "loewdin_charges_e": {"As4": 0.35, "C125": -0.61, "mean of all atoms": 0.03}, "moments_muB": {"cell": 1.0, "Ga14": 0.48}, "gap_eV": {"r²SCAN+rVV10": 0.85, "HSE06-D3(BJ)": 1.13}, "band_edges_from_the_vacuum_eV": {"r²SCAN+rVV10": {"highest_filled": -4.76, "lowest_empty": -3.92}, "HSE06-D3(BJ)": {"highest_filled": -4.86, "lowest_empty": -3.73}}, "dipole_e_Å": -0.49, "positions_Å": "As4 8.02 6.85 15.26; As6 8.01 9.31 15.59; Ga13 5.94 6.18 14.03; Ga14 10.16 6.11 14.15; C125 7.91 6.24 17.12; H126 7.92 5.15 17.11; H127 8.76 6.62 17.68; H128 6.98 6.59 17.55"}, {"state": "the surface after", "formula": "Ga₄₄As₅₆H₂₄", "forms_relaxed_by_dft": 2, "bonded_neighbours_Å": {"As4": "Ga14 2.39, Ga13 2.52, As6 2.51"}, "loewdin_charges_e": {"As4": -0.03, "mean of all atoms": 0.03}, "gap_eV": {"r²SCAN+rVV10": 1.57, "HSE06-D3(BJ)": 2.01}, "band_edges_from_the_vacuum_eV": {"r²SCAN+rVV10": {"highest_filled": -5.35, "lowest_empty": -3.77}, "HSE06-D3(BJ)": {"highest_filled": -5.56, "lowest_empty": -3.55}}, "dipole_e_Å": -0.84, "positions_Å": "As4 8.02 6.72 15.61; As6 8.01 9.23 15.62; Ga13 6.07 6.19 14.10; Ga14 9.47 6.13 13.81"}, {"state": "CH₃ in the gas", "formula": "CH₃", "bonded_neighbours_Å": {"C1": "H4 1.08, H3 1.08, H2 1.08"}, "loewdin_charges_e": {"C1": -0.48, "mean of all atoms": 0.04}, "moments_muB": {"molecule": 1.0, "C1": 0.82}, "homo_lumo_gap_eV": {"r²SCAN+rVV10": 3.84, "HSE06-D3(BJ)": 4.4}}]}, "run_times": ["relaxations with the learned potential PET-MAD and D3(BJ), 2 runs (124 to 128 atoms): 31 to 39 s each on 8 vCPUs (AMD EPYC, Intel Xeon).", "a run of our DFT code that needed more memory, 2 runs (128 atoms): 528 to 5,335 s each on 16 vCPUs (AMD EPYC, Intel Xeon).", "r²SCAN+rVV10 relaxation in our DFT code, with the learned potential PET-MAD choosing the steps, 2 runs (128 atoms): 903 to 1,074 s each on 32 vCPUs (AMD EPYC, Intel Xeon).", "r²SCAN+rVV10 single point in our DFT code, with a search for lower electronic states, 4 runs (124 to 128 atoms): 188 to 1,020 s each on 16 vCPUs (AMD EPYC, Intel Xeon).", "rev-vdW-DF2 single point in our DFT code, with a search for lower electronic states, 2 runs (124 to 128 atoms): 120 to 372 s each on 16 vCPUs (AMD EPYC).", "RPBE single point in our DFT code, with a search for lower electronic states, 2 runs (124 to 128 atoms): 113 to 285 s each on 16 vCPUs (AMD EPYC).", "HSE06-D3(BJ) single point in our DFT code, with a search for lower electronic states (128 atoms): 1,806 s on 32 vCPUs (AMD EPYC 9755).", "r²SCAN+rVV10 relaxation in our DFT code, with the learned potential PET-MAD choosing the steps, 2 runs (124 atoms): 70 to 178 s each on 16 vCPUs (AMD EPYC).", "HSE06-D3(BJ) single point in our DFT code, with a search for lower electronic states (124 atoms): 36 s on one H200.", "ωB97M-V single point in our DFT code, with a search for lower electronic states (124 atoms): 102 s on one H100.", "r²SCAN+rVV10 relaxation of a molecule in our DFT code, with the learned potential PET-MAD choosing the steps (4 atoms): 38 s on 8 vCPUs (AMD EPYC).", "r²SCAN+rVV10 single point of a molecule in our DFT code, with a search for lower electronic states (4 atoms): 19 s on 8 vCPUs (AMD EPYC).", "rev-vdW-DF2 single point of a molecule in our DFT code, with a search for lower electronic states (4 atoms): 12 s on 8 vCPUs (AMD EPYC).", "RPBE single point of a molecule in our DFT code, with a search for lower electronic states (4 atoms): 8 s on 8 vCPUs (AMD EPYC).", "HSE06-D3(BJ) single point of a molecule in our DFT code, with a search for lower electronic states (4 atoms): 12 s on 8 vCPUs (AMD EPYC).", "ωB97M-V single point of a molecule in our DFT code, with a search for lower electronic states (4 atoms): 27 s on 8 vCPUs (AMD EPYC)."]}